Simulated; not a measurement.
{"formula": "Ti2SnC", "space_group": "P6_3/mmc", "property": "the elastic constants, and the bulk, shear and Young's moduli", "method": {"name": "small strains, starting from the crystal as relaxed in OFR2", "program": "VASP 6.6.1", "run_in": "OFR2", "as_run": ["VASP strained the relaxed crystal, in OFR2."], "in_general": "The cell is strained slightly along each independent direction, its atoms are relaxed, and the elastic constants are read from the stresses, in the ground state's own method and magnetic order. The moduli are Hill's means for a dense polycrystal at 0 K. They say how a perfect crystal gives at first, and nothing of when it yields or breaks. Our DFT code, VASP or ABINIT gives the forces and stresses, and our own scripts fit the constants to them. Outside our DFT code they also relax the atoms, and they correct VASP's stress for its cutoff."}, "notes": ["VASP strained the relaxed crystal, in OFR2."], "values": {"bulk_modulus_in_GPa": 148, "shear_modulus_in_GPa": 99, "Young's_modulus_in_GPa": 243}, "structure": {"cell": {"a": 3.155, "c": 13.642}, "sites": [["Ti", "4f", "1/3", "2/3", 0.5815], ["Sn", "2c", "1/3", "2/3", 0.25], ["C", "2a", 0, 0, 0]], "relaxed_in": "OFR2", "starting_structure": "a calculated one from the Materials Project"}, "notes_on_the_results": {"notes": ["Elastic constants in GPa (atoms relaxed under strains of about 2%, x along a and y in the plane of a and b): C₁₁ = 278, C₁₂ = 87.3, C₁₃ = 79.7, C₃₃ = 282, C₄₄ = 102.", "A polycrystal, by Hill's mean: bulk modulus 148 GPa, shear modulus 99.3 GPa, Young's modulus 243 GPa, Poisson's ratio 0.23."]}, "run_times": {"this_calculation": ["The learned potential PET-OMat, finite-difference Hessian to precondition DFT's relaxation, 4 runs (8 atoms): 11 to 14 s each on 4 vCPUs (AMD EPYC), summing to 49 s.", "VASP, OFR2 relaxation in a fixed cell for the elastic constants, 2 runs (8 atoms, 2,205 k-points): 8.5 min (2 steps) and 14 min (3 steps) on 16 vCPUs (AMD EPYC).", "VASP, OFR2 relaxation in a fixed cell for the elastic constants, 2 runs (8 atoms, 2,205 k-points, 3 steps): 33 min each on 32 vCPUs.", "Together these used 41 vCPU-hours."]}}